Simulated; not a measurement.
{"formula": "PtIn6Ge2O9", "space_group": "Fm-3m", "property": "point defect", "of": {"defect": "Al on Ge's site"}, "method": {"name": "r²SCAN supercell at one k-point, searched from several starting structures in PBEsol, relaxed in VASP, given its energies by single points in our DFT code, corrected for its size, and set against HSE06's band edges", "program": "VASP 6.6.1 for the supercells' structures, with our DFT code for their energies, our DFT code for the band edges and the permittivity, and pydefect 0.10.1 for the correction", "known_error": "Twenty-four acceptors' levels were 0.26 eV from measured ones on average, and mostly too deep; formation energies were 0.5 eV off for Schottky and Frenkel pairs, nearly all in halides, and a like calculation of neutral oxygen vacancies was 0.8 eV off. All those tests but the oxygen vacancies' had VASP's energies for the supercells, and not our DFT code's. The cells weren't relaxed again in our DFT code, which would usually change the energies only slightly."}, "notes": ["Charges from +1 to −1 were calculated, in a supercell of 72 atoms whose images lie 10.1 Å apart. There, at one mean-value k-point, away from Γ, VASP relaxed ten defect structures with PBEsol, and then, with r²SCAN, the best at each charge that the defect held. A relaxation stops, often at its first step in the second functional, once it is predicted to gain under 4 meV more in the first or 8 meV in the second, and that gain is counted. One that runs out of steps may have up to 50 meV left. The size correction (after Kumagai and Oba) uses a static permittivity of 18.4.", "Only the nearest neighbours are listed, so longer bonds may be left out. In such a compound of Pt, HSE06's gap may be too wide as well as too narrow, and the levels' depths err with it. The edges' error also passes into the formation energies of charged states, and of those with a shallow or localised carrier.", "The remaining notes are on the crystal's structure and ground state.", "The gap of an oxide of Zn, Cd, In or tetravalent Sn in r²SCAN is often half the real one."], "caution": "Some of these results are doubtful; see the notes after them.", "values": {"host_band_gap_eV": 2.55, "stable_charges": [0, -1], "further_charges_may_be_stable": true, "transition_levels": [{"charges": "0/-1", "above_valence_band_eV": null, "below_conduction_band_eV": null}], "formation_energy_with_fermi_level_at_valence_band_top_eV": {"0": null, "-1": 1.62}, "formation_energy_with_fermi_level_in_mid_gap_eV": 0.35, "growth_for_these_energies": {"favours_the_defect": "most", "chemical_potentials_from_elements_at_0_K_eV": {"Al": -3.98, "Ge": -0.17}, "in_equilibrium_with": ["solid In₂O₃ from the Materials Project", "solid Al₂O₃ from the Materials Project", "solid PtIn₂ from the Materials Project"]}}, "structure": {"cell": {"a": 10.1}, "sites": [["Pt", "4a", 0, 0, 0], ["In", "24e", 0.2615, 0, 0], ["Ge", "8c", 0.25, 0.25, 0.25], ["O", "4b", 0.5, 0.5, 0.5], ["O", "32f", 0.3504, 0.3504, 0.3504]], "relaxed_in": "r²SCAN", "starting_structure": "a measured one from the Crystallography Open Database"}, "ground_state": {"method": "r²SCAN", "program": "our DFT code", "energy_above_hull_meV_per_atom": 0, "magnetic_order": "none"}, "notes_on_the_results": {"notes": ["Aligned by the mean electrostatic potential, HSE06's valence-band top lies 0.32 eV below r²SCAN's, and its conduction-band bottom 0.22 eV above r²SCAN's, whose gap is 2.01 eV with the supercell's settings. These values leave out spin–orbit coupling, which narrows the ground state's gap by 0.09 eV. Unless it is said below, a deep level stays put while those edges move, so its depth changes by that edge's shift.", "The formation energies and levels are from single points in our DFT code with r²SCAN, at the same k-point, on the structures that VASP relaxed: the perfect cell's and the defect's at charges of +1 and −1. The elements' energies are our DFT code's too, as the chemical potentials are. The structures, the spins, the orbitals that decide which states count, the trapped hole's binding and the band masses are VASP's. So are r²SCAN's own gap and band edges above.", "The level (0/−1) isn't settled: at a charge of 0, the search for a trapped hole found only one that has at most a quarter of its orbital on any one atom, and whose depth this method can't give. It isn't known whether the defect can turn positive.", "At a charge of −1, it has 4 O at 1.76 Å, where Ge had 4 O at 1.76 Å.", "These further numbers aren't settled. At a charge of 0 the search for a trapped hole found one that is bound by 0.43 eV, but only 13% of it lies on its leading atom. The distortion that traps the hole costs 0.35 eV, so that its light would peak at 1.77 eV.", "These numbers aren't settled, and are only for information. With the Fermi level at the valence-band top, the formation energy came out at 1.55 eV or less at a charge of 0. A bound isn't a run's energy, but that of the next charge with a weakly bound carrier added.", "With the Fermi level at the valence-band top, the formation energy is 3.64 eV at a charge of +1. By these runs that charge is never stable, and in a larger cell the defect may not keep it.", "O₂ is taken as no richer than at 1000 K and 1 bar, and all else is at 0 K. With the Fermi level less than 0.92 eV below the conduction-band bottom its energy is below zero, so it would form until it had pushed the Fermi level back."]}, "run_times": {"this_property": ["Our DFT code, r²SCAN single point (18 atoms, 4×4×4 k-mesh): 7 s on 4 vCPUs (AMD EPYC 9R45).", "Our DFT code, HSE06 single point with band energies (18 atoms, 4×4×4 k-mesh, bands at 1 k-point): 59 s on 16 vCPUs (AMD EPYC).", "Our DFT code, r²SCAN single point with band energies (18 atoms, 4×4×4 k-mesh, bands at 4 k-points): 13 s on 4 vCPUs (Intel Xeon Platinum 8259CL).", "Our DFT code, r²SCAN DFPT Γ-point phonons, permittivity and Born charges with their ground state (18 atoms, 4×4×4 k-mesh, further k-points of its own for the field's response): 40 s on 16 vCPUs (AMD EPYC).", "pydefect, finite-size charge corrections, 12 runs: 2 to 3 s each on 4 vCPUs, summing to 25 s.", "Our DFT code, r²SCAN single point, 3 runs (72 atoms, 1 k-point): from 35 s to 35 s (both of those: charged cell) on 4 vCPUs (Intel Xeon), summing to 1.8 min.", "Its runs, timed or not, include those on the perfect crystal, and any on an element, but not those behind its hull of competing phases."]}}